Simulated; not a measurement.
{"material": "amorphous SiO₂/largely crystalline HfO₂ with an oxide layer of 50% Ag and 50% V", "family": "dipole layers between amorphous silica and largely crystalline hafnia", "design": {"dopant": "Ag", "codopant": "V", "share": 50}, "added_cations_1e14_per_cm2": {"Ag": 3.63, "V": 3.63}, "method": "Learned potentials made this structure. NEP89 quenched the two films, and PET-MAD relaxed them, and then, with every mass set to 25 u, melted the middle of the stack at 5000 K, held it at 3200 K for 4.5 ps, cooled it to 1400 K in 9 ps and then to 100 K, and relaxed it. r²SCAN at 500 eV (PAW, Γ point, dipole correction) then relaxed it for up to 12 steps, towards 0.12 eV/Å. Atoms tagged 0 stayed where the potentials put them, and those tagged 2 moved as one body. The undoped stacks' and crystalline oxides' values were calculated beforehand in the DFT code, with the same PAW files. A threshold shift is the vacuum step of a blank, which is the same stack with a layer of HfO₂, less this stack's.", "check_against_measurements": "This method missed its check: for six elements, differences between mean shifts were 0.32 V off, where 0.25 was allowed and predicting no change gives 0.44. That supports a large change's direction, and not its size. The other quantities are unchecked. No measured shift was compared for Ag. No measured shift was compared for V.", "limits": "There is no silicon channel, gate metal or fixed charge, and the layer was put at the interface by hand. The potentials have no explicit long-range electrostatics. PET-MAD's energies favour large dipoles more than r²SCAN's do, so it probably exaggerates differences between layers. The slab's free faces can set its gap. The melt's height is fixed by an assumed volume for each oxide, which the added thickness mostly repeats.", "note": "This is one small glass. Its step scatters from glass to glass by 0.6 to 1.2 V, depending on the layer, so only the mean of many is a prediction. A state's shares are as the DFT code divides it among the atoms, and another division would give other shares.", "zero_of_the_shifts": "The blank only adds HfO₂ to HfO₂, which should shift nothing, yet its vacuum step lies 0.26 ± 0.05 V from that of the stack with no layer, for an unknown cause. So the zero of these shifts is unsure by about that much, and those from the blank were mostly more negative than the measured ones.", "threshold_shift_of_all_cells_V": {"mean": -0.588, "standard_error": 0.077, "cells": 123, "mean_from_the_stack_with_no_layer": -0.32}, "r2SCAN": {"vacuum_step_hafnia_less_silica_eV": 0.156, "slab_gap_eV": 1.642, "highest_filled_state_shares": {"O": 0.53, "Si": 0.0, "Hf": 0.04, "Ag": 0.43, "V": 0.0}, "lowest_empty_state_shares": {"O": 0.24, "Si": 0.01, "Hf": 0.02, "Ag": 0.01, "V": 0.73}, "threshold_shift_V": -1.551, "largest_force_left_eV_per_angstrom": 0.741, "dopants": {"Ag": {"effective_coordination_number": 3.03, "oxygen_bond_angstrom": 2.298, "share_of_its_oxygens_on_Si": 0.17, "share_of_its_oxygens_on_Hf": 0.83}, "V": {"effective_coordination_number": 4.29, "oxygen_bond_angstrom": 1.758, "share_of_its_oxygens_on_Si": 0.06, "share_of_its_oxygens_on_Hf": 0.82}}, "Si_O_Si_bridges": 46, "oxygens_on_one_Si": 4, "O_O_bonds": 0}, "structure_from_the_learned_potentials": {"cell_angstrom": [10.5, 10.5, 29.0], "elements": "O O Si O Si O O O O O Si Si O O O O O O O Si O O Si O O O O O Si O O O O Si O Si O Si O O Si O O O Si O O O Si O Si Si Si Si Si O O O O O O O O O Si Si Si Si O Si O Si O O O Hf O O O O O O O Hf Hf O O O O O Hf Hf O O O O O O Hf Hf O O Hf O Hf O O Hf Hf O Hf Hf O O Hf O Hf O O Hf O O O O O O Hf O Hf O O Hf O O O Hf O Hf Hf O O Hf Hf O O Ag O O O O O O O V O Ag O V O V Ag V O Ag", "tags": "11101100100001111100010011001010101110101001101101000000001100000111111121221212111222211121221111211111122112211222122221212222112211121122211211111111111111111111", "positions_angstrom": [[2.316, 3.37, 11.894], [10.221, 4.675, 9.425], [2.266, 0.365, 9.41], [2.556, 7.418, 8.601], [1.348, 2.056, 11.85], [9.84, 10.295, 18.223], [2.048, 0.667, 7.774], [3.734, 3.728, 5.841], [1.393, 9.557, 9.763], [0.396, 8.59, 7.557], [4.088, 7.032, 8.251], [5.14, 9.681, 6.722], [4.251, 5.845, 7.164], [1.907, 9.892, 14.999], [9.974, 0.709, 14.512], [8.04, 3.938, 12.206], [0.198, 7.3, 9.786], [0.858, 5.566, 11.626], [7.866, 5.01, 7.452], [4.957, 4.532, 6.525], [5.914, 10.472, 7.924], [8.234, 10.477, 9.213], [1.022, 4.642, 8.414], [4.654, 8.32, 7.461], [6.539, 1.636, 10.472], [6.187, 9.075, 10.053], [7.579, 8.41, 7.752], [7.849, 2.363, 8.191], [8.872, 2.542, 12.034], [9.134, 9.117, 5.68], [10.416, 2.646, 12.431], [1.551, 3.405, 7.503], [7.13, 4.356, 9.807], [1.189, 8.236, 8.905], [5.41, 0.026, 12.123], [10.246, 5.934, 10.49], [4.411, 8.15, 11.573], [7.139, 3.821, 8.271], [3.56, 5.66, 11.651], [9.204, 5.132, 5.309], [2.259, 4.83, 11.182], [6.347, 9.361, 5.646], [3.873, 10.435, 6.049], [2.233, 4.818, 9.529], [4.877, 9.57, 10.898], [7.524, 7.031, 5.565], [6.191, 5.955, 11.703], [1.612, 1.561, 10.296], [2.306, 0.413, 6.191], [3.772, 10.398, 9.986], [7.704, 5.474, 5.903], [7.001, 9.549, 8.747], [0.225, 5.644, 5.696], [2.143, 3.384, 5.961], [7.676, 8.526, 6.127], [5.615, 3.677, 7.742], [6.231, 4.824, 5.497], [2.024, 1.841, 5.457], [4.905, 6.586, 9.55], [9.061, 2.091, 10.495], [0.423, 7.21, 5.24], [0.58, 5.734, 7.29], [1.295, 9.807, 5.525], [1.266, 4.502, 5.132], [0.193, 8.676, 5.965], [4.78, 6.6, 11.167], [7.472, 5.097, 11.188], [7.906, 1.51, 9.561], [8.743, 6.142, 11.089], [6.272, 1.407, 12.072], [1.549, 0.744, 12.778], [0.758, 10.381, 13.949], [9.21, 6.958, 22.034], [0.256, 8.848, 13.525], [7.46, 9.711, 23.807], [5.713, 8.422, 23.427], [3.984, 0.442, 20.167], [2.215, 4.438, 21.844], [2.811, 6.904, 18.232], [3.964, 2.028, 23.866], [5.004, 4.594, 14.785], [2.992, 7.073, 15.193], [4.742, 2.709, 16.586], [9.216, 3.179, 23.432], [0.462, 0.594, 22.333], [5.718, 4.43, 21.847], [0.466, 2.028, 23.861], [0.531, 8.077, 16.889], [7.786, 7.157, 16.65], [3.277, 3.352, 19.469], [9.211, 8.423, 23.426], [9.167, 1.196, 19.367], [3.958, 9.712, 23.802], [7.462, 7.27, 23.854], [5.484, 5.473, 17.991], [0.891, 3.334, 15.611], [3.932, 5.655, 20.237], [8.875, 6.89, 18.834], [7.462, 5.839, 22.327], [5.396, 4.376, 19.71], [7.443, 0.599, 20.232], [6.225, 2.772, 18.762], [5.854, 9.918, 19.615], [2.173, 1.429, 17.709], [1.199, 7.819, 15.129], [3.959, 7.272, 23.853], [3.962, 4.468, 23.799], [2.43, 1.559, 19.627], [8.1, 0.668, 15.242], [0.458, 9.713, 23.798], [3.96, 5.841, 22.327], [3.94, 6.346, 16.736], [7.196, 5.471, 20.019], [7.466, 2.026, 23.868], [3.963, 0.594, 22.339], [0.464, 4.469, 23.795], [2.236, 5.199, 19.114], [5.716, 9.681, 21.849], [2.213, 6.961, 22.029], [5.716, 3.176, 23.434], [2.215, 1.708, 22.045], [0.541, 1.126, 20.219], [5.712, 6.954, 22.037], [8.866, 4.184, 16.008], [2.21, 9.684, 21.844], [9.214, 4.433, 21.844], [2.215, 3.18, 23.43], [5.715, 1.705, 22.052], [2.644, 2.762, 16.382], [7.84, 1.404, 12.758], [9.213, 1.709, 22.048], [7.464, 0.591, 22.34], [0.591, 5.653, 20.232], [6.364, 9.996, 14.984], [6.607, 2.173, 15.258], [2.211, 8.424, 23.423], [3.468, 2.294, 14.558], [6.768, 7.063, 18.501], [0.461, 5.843, 22.322], [7.467, 4.467, 23.802], [9.206, 9.684, 21.847], [9.328, 5.025, 19.53], [9.271, 8.54, 17.606], [0.463, 7.273, 23.849], [6.886, 7.452, 14.13], [4.118, 10.069, 14.835], [0.281, 4.942, 17.877], [0.175, 6.024, 15.076], [5.5, 2.574, 12.851], [5.424, 0.433, 17.816], [7.358, 9.033, 18.531], [2.871, 4.606, 17.142], [5.423, 7.794, 16.569], [6.802, 8.311, 15.537], [8.499, 9.282, 15.816], [2.996, 8.358, 20.032], [5.274, 8.057, 19.481], [6.152, 1.861, 17.327], [7.885, 1.313, 17.166], [10.422, 4.667, 16.138], [8.9, 7.706, 13.212], [5.075, 2.946, 14.599], [9.128, 3.136, 19.081], [7.1, 5.222, 15.289]]}, "structure_after_r2SCAN": {"cell_angstrom": [10.5, 10.5, 29.0], "elements": "O O Si O Si O O O O O Si Si O O O O O O O Si O O Si O O O O O Si O O O O Si O Si O Si O O Si O O O Si O O O Si O Si Si Si Si Si O O O O O O O O O Si Si Si Si O Si O Si O O O Hf O O O O O O O Hf Hf O O O O O Hf Hf O O O O O O Hf Hf O O Hf O Hf O O Hf Hf O Hf Hf O O Hf O Hf O O Hf O O O O O O Hf O Hf O O Hf O O O Hf O Hf Hf O O Hf Hf O O Ag O O O O O O O V O Ag O V O V Ag V O Ag", "tags": "11101100100001111100010011001010101110101001101101000000001100000111111121221212111222211121221111211111122112211222122221212222112211121122211211111111111111111111", "positions_angstrom": [[2.432, 3.438, 11.815], [10.218, 4.662, 9.405], [2.304, 0.362, 9.401], [2.556, 7.418, 8.601], [1.498, 2.112, 11.764], [10.195, 10.344, 17.83], [2.048, 0.667, 7.774], [3.734, 3.728, 5.841], [1.415, 9.564, 9.754], [0.396, 8.59, 7.557], [4.088, 7.032, 8.251], [5.14, 9.681, 6.722], [4.251, 5.845, 7.164], [2.237, 9.886, 14.78], [10.25, 0.651, 14.201], [8.158, 3.942, 12.137], [0.189, 7.303, 9.764], [0.836, 5.566, 11.587], [7.866, 5.01, 7.452], [4.957, 4.532, 6.525], [5.914, 10.472, 7.924], [8.266, 10.461, 9.169], [1.022, 4.642, 8.414], [4.654, 8.32, 7.461], [6.632, 1.639, 10.444], [6.215, 9.085, 10.059], [7.579, 8.41, 7.752], [7.849, 2.363, 8.191], [9.009, 2.555, 11.96], [9.134, 9.117, 5.68], [10.553, 2.668, 12.337], [1.551, 3.405, 7.503], [7.115, 4.351, 9.797], [1.189, 8.236, 8.905], [5.484, 0.094, 12.095], [10.229, 5.936, 10.456], [4.482, 8.194, 11.607], [7.139, 3.821, 8.271], [3.518, 5.79, 11.64], [9.204, 5.132, 5.309], [2.271, 4.9, 11.153], [6.347, 9.361, 5.646], [3.873, 10.435, 6.049], [2.239, 4.868, 9.498], [4.921, 9.61, 10.915], [7.524, 7.031, 5.565], [6.179, 5.908, 11.688], [1.699, 1.634, 10.195], [2.306, 0.413, 6.191], [3.804, 10.39, 9.978], [7.704, 5.474, 5.903], [7.001, 9.549, 8.747], [0.225, 5.644, 5.696], [2.143, 3.384, 5.961], [7.676, 8.526, 6.127], [5.615, 3.677, 7.742], [6.231, 4.824, 5.497], [2.024, 1.841, 5.457], [4.916, 6.624, 9.553], [9.174, 2.079, 10.425], [0.423, 7.21, 5.24], [0.58, 5.734, 7.29], [1.295, 9.807, 5.525], [1.266, 4.502, 5.132], [0.193, 8.676, 5.965], [4.805, 6.642, 11.176], [7.484, 5.094, 11.168], [7.982, 1.498, 9.538], [8.718, 6.164, 11.0], [6.383, 1.452, 12.045], [1.847, 0.796, 12.618], [1.087, 10.358, 13.745], [9.673, 6.856, 21.674], [0.683, 8.823, 13.219], [7.924, 9.609, 23.448], [6.176, 8.32, 23.068], [4.471, 0.372, 19.816], [2.678, 4.336, 21.484], [3.37, 6.878, 17.835], [4.427, 1.926, 23.507], [5.308, 4.758, 14.741], [3.557, 7.271, 14.862], [5.035, 2.752, 16.425], [9.68, 3.078, 23.072], [0.925, 0.492, 21.974], [6.181, 4.328, 21.488], [0.929, 1.926, 23.501], [0.925, 7.988, 16.506], [8.312, 7.138, 16.221], [3.143, 3.186, 18.706], [9.674, 8.321, 23.066], [9.569, 1.191, 19.06], [4.421, 9.61, 23.442], [7.925, 7.169, 23.495], [5.985, 5.434, 17.597], [1.205, 3.088, 15.507], [4.349, 5.374, 19.831], [9.292, 6.922, 18.479], [7.925, 5.737, 21.968], [5.997, 4.417, 19.351], [7.88, 0.492, 19.874], [6.525, 2.653, 18.553], [6.278, 9.841, 19.28], [2.655, 0.921, 17.35], [1.679, 7.762, 14.786], [4.422, 7.171, 23.494], [4.425, 4.366, 23.44], [2.782, 1.309, 19.241], [8.395, 0.675, 14.969], [0.921, 9.612, 23.439], [4.424, 5.74, 21.968], [4.428, 6.228, 16.284], [7.682, 5.46, 19.68], [7.929, 1.924, 23.509], [4.426, 0.492, 21.98], [0.927, 4.367, 23.436], [2.624, 5.205, 18.666], [6.179, 9.579, 21.49], [2.676, 6.859, 21.67], [6.18, 3.075, 23.075], [2.678, 1.607, 21.686], [0.934, 0.96, 19.876], [6.175, 6.853, 21.678], [9.308, 4.25, 15.476], [2.673, 9.582, 21.484], [9.678, 4.332, 21.485], [2.678, 3.078, 23.07], [6.178, 1.603, 21.693], [2.958, 2.654, 16.393], [7.984, 1.402, 12.68], [9.676, 1.607, 21.688], [7.927, 0.49, 21.981], [1.036, 5.631, 19.865], [6.742, 9.951, 14.696], [6.816, 2.144, 15.076], [2.674, 8.323, 23.064], [3.676, 2.513, 14.449], [7.21, 7.073, 18.084], [0.924, 5.742, 21.962], [7.93, 4.365, 23.443], [9.669, 9.582, 21.488], [9.78, 5.038, 19.162], [9.702, 8.556, 17.243], [0.926, 7.171, 23.49], [7.247, 7.436, 13.774], [4.469, 9.902, 14.818], [0.619, 4.972, 17.498], [0.888, 5.858, 14.687], [5.676, 2.683, 12.768], [5.782, 0.353, 17.431], [7.734, 9.039, 18.038], [3.151, 4.676, 16.65], [5.918, 7.747, 16.276], [7.248, 8.266, 15.218], [8.887, 9.302, 15.481], [3.372, 8.285, 19.612], [5.783, 7.953, 19.206], [6.497, 1.809, 17.057], [8.225, 1.357, 16.88], [10.886, 4.588, 15.763], [9.23, 7.966, 12.987], [5.28, 3.075, 14.538], [9.543, 3.128, 18.754], [7.526, 5.166, 14.736]]}, "run_times": ["melt and quench of 2 cells with the learned potential PET-MAD, 64 runs (164 atoms): 2,254 to 5,257 s each on 4 vCPUs (AMD EPYC, Intel Xeon).", "r²SCAN relaxation, 126 runs (164 atoms): 85 to 1,202 s each on 16 vCPUs (AMD EPYC, Intel Xeon).", "HSE06 single point, 4 runs (164 atoms): 884 to 1,703 s each on 16 vCPUs (Intel Xeon)."]}